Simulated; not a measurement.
{"formula": "Ba2CaWO6", "space_group": "I4/m", "property": "orbital make-up of the electronic states", "method": {"name": "r²SCAN, with Löwdin's projections of the states", "program": "our DFT code", "known_error": "In our tests on 61 crystals, our DFT code and VASP agreed within 0.05 eV on a centre and 1 point on a share nine times in ten, but another choice of orbitals often changes a share by 10 to 60% of itself, and typically moves a centre by 0.1 eV, or by 0.3 for an early metal's d and 0.7 for a metal's p."}, "notes": ["Our DFT code projects the states on free atoms' orbitals, made orthogonal by Löwdin's method, and our own script averages over energy, so counts and shares are approximate.", "A shell's centre is the mean energy of the middle 80% of its filled states, over all its element's atoms, and its marks are the means around their 10% and 90% points. Its count includes its share of the bonds, so a formally empty shell has one too.", "What a shell has below the lowest energy that is counted, as in the 2s bands of N, O and F, is left out, so its count can be short.", "Energies are from the valence-band top, and states are counted down to −12 eV, or −17 for Ba 5p. A shell may have gaps between its marks, so its centre is a mean and needn't be a level. Weight in a distant band can pull a mark far out, and the centre too.", "The shares of the highest filled and the lowest empty state are means over any states that are degenerate with them. Those within 0.3 eV can differ, since a flatter band nearby can outweigh that state.", "The rest of the states lies in shells that aren't named, such as most elements' outer s, or in no orbital, as between the atoms. Most metals' empty p shells aren't projected on, so their neighbours' counts and shares take in part of that weight.", "The empty d shells of Ba and Ca are projected on for the shares, and not for the counts.", "The d shells of Ba and Ca are wide enough to take in part of the neighbours' states, so their weight in the filled states can be too high.", "These states are calculated without spin–orbit coupling, which would split Ba 5p and W 5d.", "The remaining notes are on the crystal's structure and ground state.", "In a wide-gap oxide of Ti, V, Nb, Ta, Mo or W, the gap in r²SCAN is typically 0 to 15% below the measured edge of absorption, by our tests."], "structure": {"cell": {"a": 5.928, "c": 8.441}, "sites": [["Ba", "4d", 0, 0.5, 0.25], ["Ca", "2a", 0, 0, 0], ["W", "2b", 0, 0, 0.5], ["O", "4e", 0, 0, 0.2717], ["O", "8h", 0.2443, 0.2998, 0]], "relaxed_in": "r²SCAN", "starting_structure": "a measured one from the Crystallography Open Database"}, "values": {"filled_shells": {"Ba 5p": {"electrons_per_atom": 5.9, "centre_eV": -10.64, "lower_mark_eV": -10.9, "upper_mark_eV": -10.0}, "W 5d": {"electrons_per_atom": 3.1, "centre_eV": -3.78, "lower_mark_eV": -4.2, "upper_mark_eV": -3.4}, "O 2p": {"electrons_per_atom": 5.1, "centre_eV": -1.75, "lower_mark_eV": -3.9, "upper_mark_eV": -0.3}}, "shares_within_0.3_eV_of_the_valence_band_top_percent": {"O 2p": 96, "Ba 5d": 2, "the rest": 2}, "shares_within_0.3_eV_of_the_conduction_band_bottom_percent": {"W 5d": 61, "O 2p": 15, "Ba 5d": 11, "Ca 3d": 10, "the rest": 3}, "shares_of_the_highest_filled_state_percent": {"O 2p": 96, "Ba 5d": 2, "the rest": 1}, "shares_of_the_lowest_empty_state_percent": {"W 5d": 63, "Ba 5d": 12, "Ca 3d": 12, "O 2p": 10, "the rest": 3}}, "ground_state": {"method": "r²SCAN", "program": "our DFT code", "energy_above_hull_meV_per_atom": 0, "magnetic_order": "none"}, "notes_on_the_results": {"notes": ["The highest energy at which Ba 5p holds most of the states is −10.40 eV, and the next band begins 5.90 eV above that."]}, "run_times": {"this_property": ["Our DFT code, r²SCAN single point with density of states, 2 runs (10 atoms, 6×6×6 k-mesh, 13×13×13 k-mesh for the density of states): 9 s each on 16 vCPUs (AMD EPYC).", "Of these, the runs added for the analysis of the shells used 2.4 vCPU-minutes.", "Of these, the runs added for the analysis of the band edges used 2.4 vCPU-minutes."]}}